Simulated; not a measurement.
{"formula": "Pa2TeCl8", "space_group": "C2/m", "property": "refractive index and optical absorption", "method": {"name": "r²SCAN+rVV10 by independent particles, moved to HSE06's gap, without excitons, local fields, phonons or spin–orbit coupling", "program": "dft", "known_error": "In our tests on 54 crystals with direct gaps over 1.2 eV, it missed the refractive index measured below the gap by 3% on average, while Abbe numbers were about a quarter too high, and absorption near the edge was often only half the measured."}, "notes": ["The onsets share the error of HSE06's gap. In our three tests on gaps that end in an empty f level, HSE06 without spin–orbit coupling lay 0 to 1.1 eV above the measured optical gap.", "Coordinates of k are in the reciprocal axes of the conventional cell.", "The remaining notes are on the crystal's structure and ground state.", "Few compounds of Pa have been made, so a missing competing phase is likelier than usual.", "Where empty 5f levels set the gap, that in r²SCAN+rVV10 can be far narrower than a hybrid functional's, and we haven't tested it against measurement.", "With spin–orbit coupling a gap in r²SCAN+rVV10 is usually too narrow, so it needn't be nearer the real one than the gap without."], "caution": "Some of these results are doubtful; see the notes after them.", "structure": {"cell": {"a": 7.451, "b": 11.236, "c": 9.18, "beta": 98.57}, "sites": [["Pa", "4i", 0.1386, 0, 0.7189], ["Te", "2a", 0, 0, 0], ["Cl", "4i", 0.2054, 0, 0.4355], ["Cl", "4i", 0.4689, 0, 0.811], ["Cl", "8j", 0.1321, 0.2215, 0.7016]], "relaxed_in": "r²SCAN+rVV10", "starting_structure": "a calculated one from the Alexandria database"}, "values": {"refractive_index_at_long_wavelengths": 2.06, "electronic_permittivity": 4.3, "refractive_index_at_589_nm": 2.94, "refractive_index_at_589_nm_by_polarisation": {"along b": 2.09, "at 28° from a": 2.18, "at 19° from c": 4.55}, "birefringence_at_long_wavelengths": 0.463, "birefringence_at_589_nm": 2.459, "abbe_number": null, "onset_of_direct_absorption_at_1_per_μm_eV": 2.07, "onset_above_band_gap_eV": 0.04, "onset_of_direct_absorption_at_10_per_μm_eV": 2.14, "direct_absorption_at_589_nm_per_μm": 4.2, "efficiency_of_an_ideal_solar_cell_0.5_μm_thick_by_direct_absorption_percent": 20.5}, "ground_state": {"method": "r²SCAN+rVV10", "program": "dft", "energy_above_hull_meV_per_atom": 162, "magnetic_order": "none"}, "notes_on_the_results": {"notes": ["Every transition is moved up by 0.70 eV, which makes the least direct gap 2.06 eV, as in HSE06. The band gap in HSE06 is 2.03 eV, and without phonons nothing is absorbed between the two.", "The transition across r²SCAN+rVV10's least direct gap, at the zone-boundary point k = (0, 1, 0.5), is weak: its Kane energy 2|p|²/m is 0.03 eV, as a mean over polarisations. The first transition at that point whose mean Kane energy is 1 eV or more lies 2.43 eV higher. But absorption is strong just above that gap, so the transition across the least direct gap doesn't describe the edge.", "Some polarisation reaches 1 per μm at 2.06 eV, and at 2.28 eV all of them do, a spread of 0.21 eV. The first polarisation lies at 15° from c and the last along b, 90° apart.", "Up to 9 eV, the mean ε₂, smoothed by 0.1 eV, has peaks of 5.3 at 2.3 eV, 1.3 at 2.9 eV, 4.5 at 4.6 eV and 6.5 at 7.8 eV.", "Light of 589 nm lies above the direct gap, so the index there is the real part of a complex one, which we haven't tested and which can change fast with the wavelength. The mean index doesn't rise from 656 nm to 486, where it is 2.40 and 1.80, so it has no Abbe number.", "The mean indices, the absorption, its onsets and the efficiency are from n and k averaged over the three principal polarisations, whose permittivities are the eigenvalues of the complex tensor. The electronic permittivity is the mean of those eigenvalues in the static limit, and so needn't be the mean index squared. At 589 nm the three polarisations have indices of 2.09, 2.18 and 4.54, and coefficients 4πk/λ of 0.75, 0.65 and 11 per μm. The onsets that are given for single polarisations are for linear ones, which needn't be these. Where the polarisations differ much, a real film or powder can be far from their mean, depending on its grains' size and orientation.", "Sunlight (AM1.5G) offers 13.9 mA/cm² above the band gap of 2.03 eV, of which a film 500 nm thick on a mirror, with no reflection at its front, absorbs 12.9. With only the radiative loss of a perfect absorber with that gap, a film's efficiency would be 20.5%.", "Local fields would lower the index and the absorption most for light polarised perpendicular to its chains. If p, d or f levels of Pa and Te form a band edge, spin–orbit coupling mixes them, which can brighten a weak or forbidden transition, though not one that parity forbids, and can shrink the spread between polarisations. r²SCAN+rVV10 misplaces the f levels of Pa, so the transitions from or to them are unreliable.", "Spin–orbit coupling, which is left out, narrows the least direct gap by 0.38 eV, and may move the onsets by as much. The absorption at 589 nm could then be much stronger. A solar cell's efficiency could be far from this one.", "The remaining notes are on the crystal's structure and ground state.", "The crystal's relaxation moved far from the starting structure."]}, "run_times": {"this_property": ["HSE06 single point with band energies (11 atoms, 45 k-points, bands at 6 k-points): 20 min on 16 vCPUs (Intel Xeon).", "r²SCAN+rVV10 single point with independent-particle optics (11 atoms, 45 k-points, 139 bands, k·p interpolation between the k-points): 88 s on 4 vCPUs (Intel Xeon).", "r²SCAN+rVV10 single point with independent-particle optics (11 atoms, 45 k-points, 1 k-point for the optics, 43 empty bands): 56 s on 4 vCPUs (Intel Xeon).", "Together these used 5.4 vCPU-hours."]}}